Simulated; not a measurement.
{"formula": "CaMgBr4", "space_group": "C2/m", "property": "refractive index and optical absorption", "method": {"name": "r²SCAN+rVV10 by independent particles, moved to HSE06's gap, without excitons, local fields, phonons or spin–orbit coupling", "program": "dft", "known_error": "In our tests on 54 crystals with direct gaps over 1.2 eV, it missed the refractive index measured below the gap by 3% on average, while Abbe numbers were about a quarter too high, and absorption near the edge was often only half the measured."}, "notes": ["Local fields would lower the index and the absorption most for light polarised perpendicular to its layers. In our tests on four layered semiconductors, that index less the one within the layers was 0.2 to 0.6 too high, so a large birefringence may be half the real one, and a small one many times too small or of the wrong sign.", "The onsets rest on HSE06's gap, which is too narrow in such halides, and leave out excitons, which lower a real edge and so take back part of that error. In our tests on five, that gap lay from 1.5 eV under the measured edge of absorption to 0.3 above it.", "The remaining notes are on the crystal's structure and ground state.", "The gap of a halide in r²SCAN+rVV10 is typically 25 to 35% too narrow, by our tests."], "caution": "Some of these results are doubtful; see the notes after them.", "values": {"refractive_index_at_long_wavelengths": 1.81, "electronic_permittivity": 3.28, "refractive_index_at_589_nm": 1.84, "refractive_index_at_589_nm_by_polarisation": {"nearly perpendicular to the bc plane": 1.82, "along b": 1.85, "at 5° from c": 1.86}, "birefringence_at_long_wavelengths": 0.035, "birefringence_at_589_nm": 0.038, "abbe_number": 35, "onset_of_direct_absorption_at_1_per_μm_eV": 5.45, "onset_above_band_gap_eV": 0.15, "onset_of_direct_absorption_at_10_per_μm_eV": 6.2, "direct_absorption_at_589_nm_per_μm": 0, "efficiency_of_an_ideal_solar_cell_0.5_μm_thick_by_direct_absorption_percent": 0.0}, "structure": {"cell": {"a": 14.31, "b": 4.009, "c": 7.01, "beta": 118.88}, "sites": [["Ca", "2a", 0, 0, 0], ["Mg", "2d", 0, 0.5, 0.5], ["Br", "4i", 0.1209, 0, 0.769], ["Br", "4i", 0.3767, 0, 0.6895]], "relaxed_in": "r²SCAN+rVV10", "starting_structure": "a calculated one from the Alexandria database"}, "ground_state": {"method": "r²SCAN+rVV10", "program": "dft", "energy_above_hull_meV_per_atom": 19, "magnetic_order": "none"}, "notes_on_the_results": {"notes": ["Every transition is moved up by 0.54 eV, which makes the least direct gap 5.30 eV, as in HSE06. That is also its band gap.", "The transition across r²SCAN+rVV10's least direct gap, at Γ, is allowed: its Kane energy 2|p|²/m is 2.21 eV, as a mean over polarisations.", "Some polarisation reaches 1 per μm at 5.32 eV, and at 5.59 eV all of them do, a spread of 0.27 eV. The first polarisation lies nearly perpendicular to the bc plane and the last at 11° from c, 83° apart.", "Up to 12 eV, the mean ε₂, smoothed by 0.1 eV, has a peak of 6.6 at 8.7 eV.", "Spin–orbit coupling, which is left out, narrows the least direct gap by 0.13 eV, and may move the onsets by as much."]}, "run_times": {"this_property": ["HSE06 single point with band energies (6 atoms, 36 k-points, bands at 4 k-points): 9 s on 16 vCPUs (Intel Xeon).", "r²SCAN+rVV10 single point with independent-particle optics (6 atoms, 96 k-points, 48-point k-mesh for the optics, 61 bands, k·p interpolation between the k-points): 31 s on 4 vCPUs (Intel Xeon).", "r²SCAN+rVV10 single point with independent-particle optics (6 atoms, 96 k-points, 1 k-point for the optics, 23 empty bands): 16 s on 4 vCPUs (Intel Xeon).", "Together these used 5.5 vCPU-minutes."]}}